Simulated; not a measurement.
{"material": "amorphous Ga₀.₉Y₀.₁O₁.₂₉N₀.₁₄ on GaN", "family": "amorphous insulators on GaN and silicon carbide", "design": {"channel": "GaN", "host": "Ga", "guest": "Y", "share": 0.1, "nitrogen": 0.1}, "what": "one periodic stack of amorphous Ga₀.₉Y₀.₁O₁.₂₉N₀.₁₄ and GaN(0001), with two interfaces", "formula": "Ga167Y5H18N128O75", "method": "Quenched from the melt with the learned potential PET-MAD, and partly relaxed in r²SCAN with the channel's inner planes held. The barriers use this stack's line-up, HSE06 edges for the channel, and dielectric-dependent PBE0 edges for the vibrating glass. The channel is two mirrored halves, whose backs are capped with hydrogen and face each other across a gap.", "check_against_measurements": {"summary": "Barriers for holes were compared with 18 photoemission values from three groups, mostly of simple oxides on GaN. A change of insulator within one group's values was 0.63 eV off, against 1.03 eV for predicting no change, but among the metal oxides alone it was hardly better than predicting no change. Barriers for electrons failed the same check (1.6 eV off, no better than no change), and oxynitrides, the interface's own dipole and the other properties are unchecked.", "properties": {"barrier for holes": {"bar": "missed, with an error in a change of 0.63 eV, where 0.5 was allowed and predicting no change gives 1.03", "least_change_taken_as_resolved": "0.65 eV"}}, "failed": {"barrier for electrons": "an error in a change of 1.63 eV, against a bar of 0.50 and 1.60 for predicting no change"}}, "known_limit": "Against 12 measured cases on GaN and SiC, ten of this method's conduction edges were within about 0.8 eV, as often high as low. MgO's was about 3 eV too low, and that of an oxide of Al and Ti 1.5 eV too high. So a change in the barrier for electrons between insulators was no better than predicting none.", "caveats": ["By our own rule, a cell is partly crystallised if its cations' strongest Bragg peak is over half a perfect crystal's. Glassy ones have 0.15 to 0.4 of it, and some lie between.", "The hybrid's gaps of these glasses can miss those of real films by about 2 eV either way. Silica's is 9.9 eV against a measured 8.9 (Afanas'ev and Stesmans, 2000), and MgO's barriers on GaN are 2.3 eV for holes and 0.1 for electrons, against a measured 1.2 and 2.8 (Supardan and colleagues, 2019)."], "against_photoemission": "This very pair wasn't compared. In the check's Ga₂O₃ on GaN, the insulator's conduction edge over the channel's valence edge is 0.38 eV below one group's measured value, and the barrier for holes is within 0.1 eV of one group's measured value. Nitrogen moves the valence edge, and this design may miss by another amount.", "quench_ps": 13.8, "partly_crystallised": false, "strongest_bragg_peak_of_the_cations": 0.239, "barriers_ev": {"electrons": 0.186, "holes": 1.107}, "r2scan_gap_at_one_k_point_ev": 1.501, "largest_force_left_ev_angstrom": 0.072, "structure_from_learned_potential": {"lattice_angstrom": [[9.567, 5.524, 0.0], [-9.567, 5.524, 0.0], [0.0, 0.0, 46.105]], "sites_fractional": [["Ga", 0.0076, 0.5035, 0.6074], ["Ga", 0.1709, 0.8389, 0.6097], ["Ga", 0.9999, 0.0048, 0.6086], ["Ga", 0.1685, 0.3417, 0.612], ["Ga", 0.3426, 0.6748, 0.61], ["Ga", 0.3337, 0.1736, 0.6114], ["Ga", 0.5022, 0.5012, 0.6067], ["Ga", 0.6699, 0.8337, 0.6063], ["Ga", 0.5058, 0.0022, 0.6096], ["Ga", 0.6696, 0.3317, 0.6081], ["Ga", 0.8391, 0.6675, 0.6066], ["Ga", 0.8377, 0.1714, 0.606], ["N", 0.1738, 0.6735, 0.5955], ["N", 0.3383, 0.0068, 0.5967], ["N", 0.1681, 0.1731, 0.5957], ["N", 0.3375, 0.5066, 0.5951], ["N", 0.5053, 0.8379, 0.594], ["N", 0.5026, 0.3331, 0.5951], ["N", 0.6717, 0.6669, 0.5938], ["N", 0.8343, 0.0015, 0.5937], ["N", 0.6681, 0.1671, 0.5937], ["N", 0.8375, 0.5, 0.5943], ["N", 0.0043, 0.8376, 0.5952], ["N", 0.006, 0.3383, 0.5939], ["Ga", 0.1683, 0.6681, 0.5527], ["Ga", 0.3344, 0.0017, 0.5534], ["Ga", 0.1674, 0.1685, 0.5533], ["Ga", 0.3328, 0.5007, 0.5528], ["Ga", 0.5001, 0.8339, 0.5521], ["Ga", 0.4998, 0.3323, 0.5525], ["Ga", 0.667, 0.6664, 0.5516], ["Ga", 0.8337, 0.0001, 0.5517], ["Ga", 0.6663, 0.1662, 0.5519], ["Ga", 0.8337, 0.4994, 0.552], ["Ga", 0.0012, 0.8345, 0.5524], ["Ga", 0.002, 0.3343, 0.552], ["N", 0.0, 0.5, 0.5383], ["N", 0.1667, 0.8333, 0.5383], ["N", 0.0, 0.0, 0.5383], ["N", 0.1667, 0.3333, 0.5383], ["N", 0.3333, 0.6667, 0.5383], ["N", 0.3333, 0.1667, 0.5383], ["N", 0.5, 0.5, 0.5383], ["N", 0.6667, 0.8333, 0.5383], ["N", 0.5, 0.0, 0.5383], ["N", 0.6667, 0.3333, 0.5383], ["N", 0.8333, 0.6667, 0.5383], ["N", 0.8333, 0.1667, 0.5383], ["Ga", 0.0, 0.5, 0.4959], ["Ga", 0.1667, 0.8333, 0.4959], ["Ga", 0.0, 0.0, 0.4959], ["Ga", 0.1667, 0.3333, 0.4959], ["Ga", 0.3333, 0.6667, 0.4959], ["Ga", 0.3333, 0.1667, 0.4959], ["Ga", 0.5, 0.5, 0.4959], ["Ga", 0.6667, 0.8333, 0.4959], ["Ga", 0.5, 0.0, 0.4959], ["Ga", 0.6667, 0.3333, 0.4959], ["Ga", 0.8333, 0.6667, 0.4959], ["Ga", 0.8333, 0.1667, 0.4959], ["N", 0.1667, 0.6667, 0.482], ["N", 0.3333, 1.0, 0.482], ["N", 0.1667, 0.1667, 0.482], ["N", 0.3333, 0.5, 0.482], ["N", 0.5, 0.8333, 0.482], ["N", 0.5, 0.3333, 0.482], ["N", 0.6667, 0.6667, 0.482], ["N", 0.8333, 1.0, 0.482], ["N", 0.6667, 0.1667, 0.482], ["N", 0.8333, 0.5, 0.482], ["N", 0.0, 0.8333, 0.482], ["N", 1.0, 0.3333, 0.482], ["Ga", 0.1667, 0.6667, 0.4396], ["Ga", 0.3333, 1.0, 0.4396], ["Ga", 0.1667, 0.1667, 0.4396], ["Ga", 0.3333, 0.5, 0.4396], ["Ga", 0.5, 0.8333, 0.4396], ["Ga", 0.5, 0.3333, 0.4396], ["Ga", 0.6667, 0.6667, 0.4396], ["Ga", 0.8333, 1.0, 0.4396], ["Ga", 0.6667, 0.1667, 0.4396], ["Ga", 0.8333, 0.5, 0.4396], ["Ga", 0.0, 0.8333, 0.4396], ["Ga", 1.0, 0.3333, 0.4396], ["N", 0.0, 0.5, 0.4257], ["N", 0.1667, 0.8333, 0.4257], ["N", 0.0, 0.0, 0.4257], ["N", 0.1667, 0.3333, 0.4257], ["N", 0.3333, 0.6667, 0.4257], ["N", 0.3333, 0.1667, 0.4257], ["N", 0.5, 0.5, 0.4257], ["N", 0.6667, 0.8333, 0.4257], ["N", 0.5, 0.0, 0.4257], ["N", 0.6667, 0.3333, 0.4257], ["N", 0.8333, 0.6667, 0.4257], ["N", 0.8333, 0.1667, 0.4257], ["Ga", 0.0, 0.5, 0.3832], ["Ga", 0.1667, 0.8333, 0.3832], ["Ga", 0.0, 0.0, 0.3832], ["Ga", 0.1667, 0.3333, 0.3832], ["Ga", 0.3333, 0.6667, 0.3832], ["Ga", 0.3333, 0.1667, 0.3832], ["Ga", 0.5, 0.5, 0.3832], ["Ga", 0.6667, 0.8333, 0.3832], ["Ga", 0.5, 0.0, 0.3832], ["Ga", 0.6667, 0.3333, 0.3832], ["Ga", 0.8333, 0.6667, 0.3832], ["Ga", 0.8333, 0.1667, 0.3832], ["N", 0.1667, 0.6667, 0.3693], ["N", 0.3333, 1.0, 0.3693], ["N", 0.1667, 0.1667, 0.3693], ["N", 0.3333, 0.5, 0.3693], ["N", 0.5, 0.8333, 0.3693], ["N", 0.5, 0.3333, 0.3693], ["N", 0.6667, 0.6667, 0.3693], ["N", 0.8333, 1.0, 0.3693], ["N", 0.6667, 0.1667, 0.3693], ["N", 0.8333, 0.5, 0.3693], ["N", 0.0, 0.8333, 0.3693], ["N", 1.0, 0.3333, 0.3693], ["H", 0.3333, 1.0, 0.3472], ["H", 0.1667, 0.1667, 0.3472], ["H", 0.3333, 0.5, 0.3472], ["H", 0.5, 0.8333, 0.3472], ["H", 0.6667, 0.6667, 0.3472], ["H", 0.6667, 0.1667, 0.3472], ["H", 0.8333, 0.5, 0.3472], ["H", 0.0, 0.8333, 0.3472], ["H", 1.0, 0.3333, 0.3472], ["Ga", 0.9967, 0.4981, 0.0007], ["Ga", 0.1628, 0.8305, 0.0001], ["Ga", 0.9995, 0.9983, 0.0008], ["Ga", 0.1569, 0.3263, 0.9985], ["Ga", 0.3299, 0.661, 0.9998], ["Ga", 0.3271, 0.1709, 0.001], ["Ga", 0.4985, 0.4987, 0.9998], ["Ga", 0.6668, 0.8286, 0.0019], ["Ga", 0.4929, 0.9929, 0.0009], ["Ga", 0.66, 0.3258, 0.0005], ["Ga", 0.8312, 0.6658, 0.001], ["Ga", 0.8253, 0.16, 0.9997], ["N", 0.1642, 0.6652, 0.014], ["N", 0.3278, 0.0008, 0.0129], ["N", 0.1595, 0.1657, 0.0148], ["N", 0.3272, 0.4911, 0.0132], ["N", 0.4972, 0.827, 0.0143], ["N", 0.4974, 0.3321, 0.0143], ["N", 0.6646, 0.6618, 0.0149], ["N", 0.8326, 0.998, 0.0144], ["N", 0.6599, 0.1598, 0.0142], ["N", 0.8286, 0.4959, 0.0131], ["N", 0.9991, 0.8318, 0.0147], ["N", 0.9925, 0.3297, 0.0135], ["Ga", 0.1668, 0.6667, 0.0563], ["Ga", 0.3326, 0.0003, 0.056], ["Ga", 0.1656, 0.1671, 0.0566], ["Ga", 0.3324, 0.4983, 0.0557], ["Ga", 0.4996, 0.8321, 0.0564], ["Ga", 0.4999, 0.3336, 0.0564], ["Ga", 0.6663, 0.6657, 0.0568], ["Ga", 0.8337, 0.0002, 0.0564], ["Ga", 0.6662, 0.1658, 0.0564], ["Ga", 0.8328, 0.4994, 0.0561], ["Ga", 0.0003, 0.8335, 0.0566], ["Ga", 0.9993, 0.3327, 0.056], ["N", 0.0, 0.5, 0.0702], ["N", 0.1667, 0.8333, 0.0702], ["N", 0.0, 0.0, 0.0702], ["N", 0.1667, 0.3333, 0.0702], ["N", 0.3333, 0.6667, 0.0702], ["N", 0.3333, 0.1667, 0.0702], ["N", 0.5, 0.5, 0.0702], ["N", 0.6667, 0.8333, 0.0702], ["N", 0.5, 0.0, 0.0702], ["N", 0.6667, 0.3333, 0.0702], ["N", 0.8333, 0.6667, 0.0702], ["N", 0.8333, 0.1667, 0.0702], ["Ga", 0.0, 0.5, 0.1127], ["Ga", 0.1667, 0.8333, 0.1127], ["Ga", 0.0, 0.0, 0.1127], ["Ga", 0.1667, 0.3333, 0.1127], ["Ga", 0.3333, 0.6667, 0.1127], ["Ga", 0.3333, 0.1667, 0.1127], ["Ga", 0.5, 0.5, 0.1127], ["Ga", 0.6667, 0.8333, 0.1127], ["Ga", 0.5, 0.0, 0.1127], ["Ga", 0.6667, 0.3333, 0.1127], ["Ga", 0.8333, 0.6667, 0.1127], ["Ga", 0.8333, 0.1667, 0.1127], ["N", 0.1667, 0.6667, 0.1265], ["N", 0.3333, 1.0, 0.1265], ["N", 0.1667, 0.1667, 0.1265], ["N", 0.3333, 0.5, 0.1265], ["N", 0.5, 0.8333, 0.1265], ["N", 0.5, 0.3333, 0.1265], ["N", 0.6667, 0.6667, 0.1265], ["N", 0.8333, 1.0, 0.1265], ["N", 0.6667, 0.1667, 0.1265], ["N", 0.8333, 0.5, 0.1265], ["N", 0.0, 0.8333, 0.1265], ["N", 1.0, 0.3333, 0.1265], ["Ga", 0.1667, 0.6667, 0.169], ["Ga", 0.3333, 1.0, 0.169], ["Ga", 0.1667, 0.1667, 0.169], ["Ga", 0.3333, 0.5, 0.169], ["Ga", 0.5, 0.8333, 0.169], ["Ga", 0.5, 0.3333, 0.169], ["Ga", 0.6667, 0.6667, 0.169], ["Ga", 0.8333, 1.0, 0.169], ["Ga", 0.6667, 0.1667, 0.169], ["Ga", 0.8333, 0.5, 0.169], ["Ga", 0.0, 0.8333, 0.169], ["Ga", 1.0, 0.3333, 0.169], ["N", 0.0, 0.5, 0.1829], ["N", 0.1667, 0.8333, 0.1829], ["N", 0.0, 0.0, 0.1829], ["N", 0.1667, 0.3333, 0.1829], ["N", 0.3333, 0.6667, 0.1829], ["N", 0.3333, 0.1667, 0.1829], ["N", 0.5, 0.5, 0.1829], ["N", 0.6667, 0.8333, 0.1829], ["N", 0.5, 0.0, 0.1829], ["N", 0.6667, 0.3333, 0.1829], ["N", 0.8333, 0.6667, 0.1829], ["N", 0.8333, 0.1667, 0.1829], ["Ga", 0.0, 0.5, 0.2253], ["Ga", 0.1667, 0.8333, 0.2253], ["Ga", 0.0, 0.0, 0.2253], ["Ga", 0.1667, 0.3333, 0.2253], ["Ga", 0.3333, 0.6667, 0.2253], ["Ga", 0.3333, 0.1667, 0.2253], ["Ga", 0.5, 0.5, 0.2253], ["Ga", 0.6667, 0.8333, 0.2253], ["Ga", 0.5, 0.0, 0.2253], ["Ga", 0.6667, 0.3333, 0.2253], ["Ga", 0.8333, 0.6667, 0.2253], ["Ga", 0.8333, 0.1667, 0.2253], ["N", 0.1667, 0.6667, 0.2392], ["N", 0.3333, 1.0, 0.2392], ["N", 0.1667, 0.1667, 0.2392], ["N", 0.3333, 0.5, 0.2392], ["N", 0.5, 0.8333, 0.2392], ["N", 0.5, 0.3333, 0.2392], ["N", 0.6667, 0.6667, 0.2392], ["N", 0.8333, 1.0, 0.2392], ["N", 0.6667, 0.1667, 0.2392], ["N", 0.8333, 0.5, 0.2392], ["N", 0.0, 0.8333, 0.2392], ["N", 1.0, 0.3333, 0.2392], ["H", 0.3333, 1.0, 0.2613], ["H", 0.1667, 0.1667, 0.2613], ["H", 0.3333, 0.5, 0.2613], ["H", 0.5, 0.8333, 0.2613], ["H", 0.6667, 0.6667, 0.2613], ["H", 0.6667, 0.1667, 0.2613], ["H", 0.8333, 0.5, 0.2613], ["H", 0.0, 0.8333, 0.2613], ["H", 1.0, 0.3333, 0.2613], ["N", 0.6795, 0.5072, 0.8578], ["O", 0.1469, 0.873, 0.7742], ["O", 0.4944, 0.7298, 0.7033], ["O", 0.5249, 0.5006, 0.9601], ["Ga", 0.131, 0.1945, 0.824], ["Ga", 0.4473, 0.076, 0.8874], ["Ga", 0.3343, 0.7109, 0.89], ["O", 0.6896, 0.1329, 0.7949], ["Ga", 0.9093, 0.5368, 0.7699], ["Ga", 0.0973, 0.4479, 0.6746], ["Ga", 0.4549, 0.0864, 0.7146], ["Y", 0.147, 0.0129, 0.6785], ["Ga", 0.346, 0.7311, 0.723], ["Ga", 0.2625, 0.7996, 0.8343], ["Ga", 0.6268, 0.2356, 0.7771], ["N", 0.3018, 0.8652, 0.8975], ["O", 0.6383, 0.1971, 0.7044], ["Ga", 0.1106, 0.8151, 0.8884], ["N", 0.8812, 0.3682, 0.8504], ["O", 0.9779, 0.0111, 0.7559], ["Ga", 0.4306, 0.6082, 0.8412], ["O", 0.82, 0.637, 0.6474], ["O", 0.3736, 0.7347, 0.6489], ["Ga", 0.6922, 0.1594, 0.668], ["Ga", 0.0009, 0.1675, 0.7327], ["Ga", 0.9855, 0.8638, 0.8332], ["Ga", 0.7886, 0.1834, 0.8705], ["O", 0.4559, 0.1257, 0.7574], ["O", 0.3068, 0.2193, 0.963], ["O", 0.6167, 0.888, 0.8152], ["Ga", 0.3337, 0.9483, 0.7752], ["O", 0.5852, 0.717, 0.8633], ["O", 0.8712, 0.6791, 0.7542], ["Ga", 0.1709, 0.0934, 0.9338], ["O", 0.057, 0.9297, 0.9084], ["O", 0.1916, 0.6238, 0.6962], ["Ga", 0.8481, 0.8439, 0.9416], ["O", 0.5798, 0.0878, 0.9139], ["O", 0.3148, 0.628, 0.961], ["O", 0.3901, 0.4147, 0.7042], ["Ga", 0.2547, 0.7719, 0.6704], ["Ga", 0.0125, 0.3577, 0.8245], ["Y", 0.7985, 0.0121, 0.7797], ["O", 0.2807, 0.2093, 0.8031], ["Ga", 0.9699, 0.464, 0.888], ["Ga", 0.024, 0.8777, 0.749], ["O", 0.1739, 0.8538, 0.6504], ["Ga", 0.856, 0.6594, 0.7133], ["O", 0.9489, 0.3145, 0.6957], ["O", 0.0986, 0.7941, 0.8467], ["O", 0.5987, 0.0937, 0.8595], ["O", 0.0378, 0.1187, 0.6979], ["O", 0.1155, 0.5, 0.8], ["Ga", 0.7878, 0.6424, 0.8845], ["O", 0.848, 0.1749, 0.7453], ["O", 0.8289, 0.0411, 0.8621], ["O", 0.5936, 0.3447, 0.9096], ["O", 0.0131, 0.0012, 0.9604], ["O", 0.4047, 0.419, 0.9106], ["Ga", 0.7242, 0.8589, 0.8443], ["Ga", 0.8408, 0.4875, 0.662], ["Ga", 0.5584, 0.8576, 0.6703], ["O", 0.9788, 0.9979, 0.6481], ["Ga", 0.6691, 0.6504, 0.661], ["O", 0.6963, 0.3221, 0.6482], ["O", 0.4625, 0.9439, 0.9622], ["O", 0.7951, 0.1358, 0.9602], ["O", 0.4721, 0.6007, 0.8033], ["O", 0.8515, 0.1876, 0.6455], ["O", 0.0117, 0.5205, 0.648], ["O", 0.6513, 0.7857, 0.7621], ["O", 0.6865, 0.8183, 0.9625], ["O", 0.0177, 0.8321, 0.7098], ["Ga", 0.8393, 0.3265, 0.7246], ["O", 0.7228, 0.0101, 0.6863], ["N", 0.9645, 0.6306, 0.9013], ["Ga", 0.5662, 0.0187, 0.8227], ["O", 0.1591, 0.3105, 0.7504], ["O", 0.0143, 0.494, 0.7463], ["N", 0.3769, 0.9783, 0.8164], ["O", 0.4074, 0.8424, 0.761], ["O", 0.8453, 0.4989, 0.7011], ["Ga", 0.2294, 0.3675, 0.8852], ["Y", 0.3461, 0.2896, 0.7455], ["Ga", 0.9435, 0.1896, 0.9333], ["O", 0.8396, 0.5537, 0.8045], ["Ga", 0.7517, 0.4239, 0.8342], ["O", 0.6948, 0.6544, 0.7002], ["O", 0.375, 0.4306, 0.8574], ["O", 0.1094, 0.3105, 0.8527], ["Ga", 0.5223, 0.5892, 0.7203], ["N", 0.188, 0.3775, 0.6521], ["O", 0.7181, 0.691, 0.9162], ["Ga", 0.1592, 0.4965, 0.9445], ["O", 0.3687, 0.8955, 0.7023], ["O", 0.3415, 0.0966, 0.9228], ["O", 0.1086, 0.1945, 0.907], ["Y", 0.6802, 0.6253, 0.7866], ["O", 0.159, 0.8198, 0.9584], ["O", 0.3184, 0.1936, 0.6512], ["Ga", 0.9025, 0.0871, 0.6704], ["O", 0.1008, 0.3171, 0.958], ["Ga", 0.5077, 0.3892, 0.876], ["Ga", 0.3398, 0.3658, 0.6662], ["Ga", 0.698, 0.2683, 0.9272], ["O", 0.9809, 0.1916, 0.8056], ["O", 0.58, 0.2973, 0.8112], ["O", 0.5374, 0.4919, 0.7523], ["Ga", 0.9922, 0.6616, 0.9426], ["O", 0.4075, 0.1924, 0.8644], ["O", 0.1704, 0.5062, 0.9029], ["O", 0.4718, 0.7278, 0.915], ["O", 0.0058, 0.5143, 0.959], ["O", 0.3333, 0.5948, 0.7501], ["Ga", 0.5281, 0.6028, 0.9271], ["O", 0.6598, 0.8, 0.6464], ["O", 0.8717, 0.821, 0.867], ["Y", 0.625, 0.9359, 0.9335], ["O", 0.5392, 0.0076, 0.6495], ["N", 0.8656, 0.2863, 0.9085], ["O", 0.6256, 0.2989, 0.9612], ["Ga", 0.3255, 0.929, 0.9378], ["O", 0.7487, 0.3748, 0.7544], ["O", 0.8359, 0.8415, 0.8116], ["O", 0.0861, 0.0445, 0.8485], ["O", 0.5099, 0.4978, 0.6473], ["O", 0.3093, 0.1219, 0.7132], ["O", 0.8504, 0.9965, 0.918], ["Ga", 0.1508, 0.4651, 0.763], ["Ga", 0.9695, 0.0167, 0.8836], ["Ga", 0.4759, 0.7283, 0.7767], ["O", 0.8681, 0.6979, 0.9613], ["Ga", 0.4757, 0.3237, 0.9414], ["Ga", 0.3953, 0.1677, 0.8244], ["N", 0.304, 0.6743, 0.8505]]}, "structure_after_r2scan": {"lattice_angstrom": [[9.567, 5.524, 0.0], [-9.567, 5.524, 0.0], [0.0, 0.0, 46.105]], "sites_fractional": [["Ga", 0.0058, 0.5037, 0.607], ["Ga", 0.1703, 0.838, 0.6095], ["Ga", 0.9992, 0.0014, 0.6082], ["Ga", 0.1662, 0.3406, 0.6119], ["Ga", 0.3412, 0.6743, 0.6098], ["Ga", 0.3329, 0.1729, 0.6112], ["Ga", 0.5012, 0.5001, 0.6066], ["Ga", 0.6689, 0.833, 0.6061], ["Ga", 0.5069, 0.0025, 0.6103], ["Ga", 0.6704, 0.3307, 0.6084], ["Ga", 0.8378, 0.6662, 0.6067], ["Ga", 0.8371, 0.1688, 0.6055], ["N", 0.1732, 0.6729, 0.5952], ["N", 0.3387, 0.0064, 0.5969], ["N", 0.1667, 0.1717, 0.5957], ["N", 0.3364, 0.5054, 0.595], ["N", 0.5047, 0.8377, 0.594], ["N", 0.503, 0.3325, 0.5953], ["N", 0.6706, 0.6661, 0.5938], ["N", 0.8342, 0.9993, 0.5933], ["N", 0.6682, 0.1664, 0.5937], ["N", 0.8362, 0.4993, 0.594], ["N", 0.0036, 0.8351, 0.5949], ["N", 0.0044, 0.338, 0.5938], ["Ga", 0.1683, 0.6681, 0.5526], ["Ga", 0.3347, 0.0017, 0.5536], ["Ga", 0.1671, 0.1683, 0.5533], ["Ga", 0.3327, 0.5007, 0.5528], ["Ga", 0.5, 0.8341, 0.5522], ["Ga", 0.5, 0.3322, 0.5527], ["Ga", 0.667, 0.6664, 0.5517], ["Ga", 0.8337, 0.9997, 0.5516], ["Ga", 0.666, 0.1661, 0.552], ["Ga", 0.8335, 0.4993, 0.5519], ["Ga", 0.001, 0.834, 0.5524], ["Ga", 0.0019, 0.3343, 0.552], ["N", 0.0, 0.5, 0.5383], ["N", 0.1667, 0.8333, 0.5383], ["N", 0.0, 0.0, 0.5383], ["N", 0.1667, 0.3333, 0.5383], ["N", 0.3333, 0.6667, 0.5383], ["N", 0.3333, 0.1667, 0.5383], ["N", 0.5, 0.5, 0.5383], ["N", 0.6667, 0.8333, 0.5383], ["N", 0.5, 0.0, 0.5383], ["N", 0.6667, 0.3333, 0.5383], ["N", 0.8333, 0.6667, 0.5383], ["N", 0.8333, 0.1667, 0.5383], ["Ga", 0.0, 0.5, 0.4959], ["Ga", 0.1667, 0.8333, 0.4959], ["Ga", 0.0, 0.0, 0.4959], ["Ga", 0.1667, 0.3333, 0.4959], ["Ga", 0.3333, 0.6667, 0.4959], ["Ga", 0.3333, 0.1667, 0.4959], ["Ga", 0.5, 0.5, 0.4959], ["Ga", 0.6667, 0.8333, 0.4959], ["Ga", 0.5, 0.0, 0.4959], ["Ga", 0.6667, 0.3333, 0.4959], ["Ga", 0.8333, 0.6667, 0.4959], ["Ga", 0.8333, 0.1667, 0.4959], ["N", 0.1667, 0.6667, 0.482], ["N", 0.3333, 1.0, 0.482], ["N", 0.1667, 0.1667, 0.482], ["N", 0.3333, 0.5, 0.482], ["N", 0.5, 0.8333, 0.482], ["N", 0.5, 0.3333, 0.482], ["N", 0.6667, 0.6667, 0.482], ["N", 0.8333, 1.0, 0.482], ["N", 0.6667, 0.1667, 0.482], ["N", 0.8333, 0.5, 0.482], ["N", 0.0, 0.8333, 0.482], ["N", 1.0, 0.3333, 0.482], ["Ga", 0.1667, 0.6667, 0.4396], ["Ga", 0.3333, 1.0, 0.4396], ["Ga", 0.1667, 0.1667, 0.4396], ["Ga", 0.3333, 0.5, 0.4396], ["Ga", 0.5, 0.8333, 0.4396], ["Ga", 0.5, 0.3333, 0.4396], ["Ga", 0.6667, 0.6667, 0.4396], ["Ga", 0.8333, 1.0, 0.4396], ["Ga", 0.6667, 0.1667, 0.4396], ["Ga", 0.8333, 0.5, 0.4396], ["Ga", 0.0, 0.8333, 0.4396], ["Ga", 1.0, 0.3333, 0.4396], ["N", 0.0, 0.5, 0.4257], ["N", 0.1667, 0.8333, 0.4257], ["N", 0.0, 0.0, 0.4257], ["N", 0.1667, 0.3333, 0.4257], ["N", 0.3333, 0.6667, 0.4257], ["N", 0.3333, 0.1667, 0.4257], ["N", 0.5, 0.5, 0.4257], ["N", 0.6667, 0.8333, 0.4257], ["N", 0.5, 0.0, 0.4257], ["N", 0.6667, 0.3333, 0.4257], ["N", 0.8333, 0.6667, 0.4257], ["N", 0.8333, 0.1667, 0.4257], ["Ga", 0.0, 0.5, 0.3832], ["Ga", 0.1667, 0.8333, 0.3832], ["Ga", 0.0, 0.0, 0.3832], ["Ga", 0.1667, 0.3333, 0.3832], ["Ga", 0.3333, 0.6667, 0.3832], ["Ga", 0.3333, 0.1667, 0.3832], ["Ga", 0.5, 0.5, 0.3832], ["Ga", 0.6667, 0.8333, 0.3832], ["Ga", 0.5, 0.0, 0.3832], ["Ga", 0.6667, 0.3333, 0.3832], ["Ga", 0.8333, 0.6667, 0.3832], ["Ga", 0.8333, 0.1667, 0.3832], ["N", 0.1667, 0.6667, 0.3693], ["N", 0.3333, 1.0, 0.3693], ["N", 0.1667, 0.1667, 0.3693], ["N", 0.3333, 0.5, 0.3693], ["N", 0.5, 0.8333, 0.3693], ["N", 0.5, 0.3333, 0.3693], ["N", 0.6667, 0.6667, 0.3693], ["N", 0.8333, 1.0, 0.3693], ["N", 0.6667, 0.1667, 0.3693], ["N", 0.8333, 0.5, 0.3693], ["N", 0.0, 0.8333, 0.3693], ["N", 1.0, 0.3333, 0.3693], ["H", 0.3333, 1.0, 0.3472], ["H", 0.1667, 0.1667, 0.3472], ["H", 0.3333, 0.5, 0.3472], ["H", 0.5, 0.8333, 0.3472], ["H", 0.6667, 0.6667, 0.3472], ["H", 0.6667, 0.1667, 0.3472], ["H", 0.8333, 0.5, 0.3472], ["H", 0.0, 0.8333, 0.3472], ["H", 1.0, 0.3333, 0.3472], ["Ga", 0.9974, 0.4991, 0.0005], ["Ga", 0.1637, 0.8315, 0.9998], ["Ga", 0.0004, 0.9992, 0.0008], ["Ga", 0.1579, 0.3273, 0.9983], ["Ga", 0.3306, 0.662, 0.9996], ["Ga", 0.3278, 0.1724, 0.0008], ["Ga", 0.4994, 0.4998, 0.9997], ["Ga", 0.6674, 0.8299, 0.0018], ["Ga", 0.4937, 0.994, 0.0007], ["Ga", 0.6603, 0.3265, 0.0005], ["Ga", 0.832, 0.6667, 0.0008], ["Ga", 0.8262, 0.1611, 0.9996], ["N", 0.165, 0.6662, 0.0139], ["N", 0.3286, 0.002, 0.0128], ["N", 0.1603, 0.1668, 0.0147], ["N", 0.3281, 0.4923, 0.0131], ["N", 0.4978, 0.828, 0.0141], ["N", 0.498, 0.3332, 0.0143], ["N", 0.6657, 0.663, 0.0148], ["N", 0.8336, 0.9991, 0.0143], ["N", 0.6607, 0.1606, 0.0142], ["N", 0.8293, 0.4967, 0.013], ["N", 0.9999, 0.8326, 0.0146], ["N", 0.9936, 0.3309, 0.0134], ["Ga", 0.1668, 0.6669, 0.0562], ["Ga", 0.3325, 0.0004, 0.0559], ["Ga", 0.1656, 0.1672, 0.0566], ["Ga", 0.3324, 0.4984, 0.0557], ["Ga", 0.4996, 0.8322, 0.0563], ["Ga", 0.4999, 0.3338, 0.0564], ["Ga", 0.6664, 0.6658, 0.0567], ["Ga", 0.8338, 0.0004, 0.0564], ["Ga", 0.6662, 0.1658, 0.0563], ["Ga", 0.8328, 0.4996, 0.056], ["Ga", 0.0004, 0.8336, 0.0566], ["Ga", 0.9994, 0.3329, 0.0559], ["N", 0.0, 0.5, 0.0702], ["N", 0.1667, 0.8333, 0.0702], ["N", 0.0, 0.0, 0.0702], ["N", 0.1667, 0.3333, 0.0702], ["N", 0.3333, 0.6667, 0.0702], ["N", 0.3333, 0.1667, 0.0702], ["N", 0.5, 0.5, 0.0702], ["N", 0.6667, 0.8333, 0.0702], ["N", 0.5, 0.0, 0.0702], ["N", 0.6667, 0.3333, 0.0702], ["N", 0.8333, 0.6667, 0.0702], ["N", 0.8333, 0.1667, 0.0702], ["Ga", 0.0, 0.5, 0.1127], ["Ga", 0.1667, 0.8333, 0.1127], ["Ga", 0.0, 0.0, 0.1127], ["Ga", 0.1667, 0.3333, 0.1127], ["Ga", 0.3333, 0.6667, 0.1127], ["Ga", 0.3333, 0.1667, 0.1127], ["Ga", 0.5, 0.5, 0.1127], ["Ga", 0.6667, 0.8333, 0.1127], ["Ga", 0.5, 0.0, 0.1127], ["Ga", 0.6667, 0.3333, 0.1127], ["Ga", 0.8333, 0.6667, 0.1127], ["Ga", 0.8333, 0.1667, 0.1127], ["N", 0.1667, 0.6667, 0.1265], ["N", 0.3333, 1.0, 0.1265], ["N", 0.1667, 0.1667, 0.1265], ["N", 0.3333, 0.5, 0.1265], ["N", 0.5, 0.8333, 0.1265], ["N", 0.5, 0.3333, 0.1265], ["N", 0.6667, 0.6667, 0.1265], ["N", 0.8333, 1.0, 0.1265], ["N", 0.6667, 0.1667, 0.1265], ["N", 0.8333, 0.5, 0.1265], ["N", 0.0, 0.8333, 0.1265], ["N", 1.0, 0.3333, 0.1265], ["Ga", 0.1667, 0.6667, 0.169], ["Ga", 0.3333, 1.0, 0.169], ["Ga", 0.1667, 0.1667, 0.169], ["Ga", 0.3333, 0.5, 0.169], ["Ga", 0.5, 0.8333, 0.169], ["Ga", 0.5, 0.3333, 0.169], ["Ga", 0.6667, 0.6667, 0.169], ["Ga", 0.8333, 1.0, 0.169], ["Ga", 0.6667, 0.1667, 0.169], ["Ga", 0.8333, 0.5, 0.169], ["Ga", 0.0, 0.8333, 0.169], ["Ga", 1.0, 0.3333, 0.169], ["N", 0.0, 0.5, 0.1829], ["N", 0.1667, 0.8333, 0.1829], ["N", 0.0, 0.0, 0.1829], ["N", 0.1667, 0.3333, 0.1829], ["N", 0.3333, 0.6667, 0.1829], ["N", 0.3333, 0.1667, 0.1829], ["N", 0.5, 0.5, 0.1829], ["N", 0.6667, 0.8333, 0.1829], ["N", 0.5, 0.0, 0.1829], ["N", 0.6667, 0.3333, 0.1829], ["N", 0.8333, 0.6667, 0.1829], ["N", 0.8333, 0.1667, 0.1829], ["Ga", 0.0, 0.5, 0.2253], ["Ga", 0.1667, 0.8333, 0.2253], ["Ga", 0.0, 0.0, 0.2253], ["Ga", 0.1667, 0.3333, 0.2253], ["Ga", 0.3333, 0.6667, 0.2253], ["Ga", 0.3333, 0.1667, 0.2253], ["Ga", 0.5, 0.5, 0.2253], ["Ga", 0.6667, 0.8333, 0.2253], ["Ga", 0.5, 0.0, 0.2253], ["Ga", 0.6667, 0.3333, 0.2253], ["Ga", 0.8333, 0.6667, 0.2253], ["Ga", 0.8333, 0.1667, 0.2253], ["N", 0.1667, 0.6667, 0.2392], ["N", 0.3333, 1.0, 0.2392], ["N", 0.1667, 0.1667, 0.2392], ["N", 0.3333, 0.5, 0.2392], ["N", 0.5, 0.8333, 0.2392], ["N", 0.5, 0.3333, 0.2392], ["N", 0.6667, 0.6667, 0.2392], ["N", 0.8333, 1.0, 0.2392], ["N", 0.6667, 0.1667, 0.2392], ["N", 0.8333, 0.5, 0.2392], ["N", 0.0, 0.8333, 0.2392], ["N", 1.0, 0.3333, 0.2392], ["H", 0.3333, 1.0, 0.2613], ["H", 0.1667, 0.1667, 0.2613], ["H", 0.3333, 0.5, 0.2613], ["H", 0.5, 0.8333, 0.2613], ["H", 0.6667, 0.6667, 0.2613], ["H", 0.6667, 0.1667, 0.2613], ["H", 0.8333, 0.5, 0.2613], ["H", 0.0, 0.8333, 0.2613], ["H", 1.0, 0.3333, 0.2613], ["N", 0.6827, 0.5081, 0.8584], ["O", 0.1458, 0.879, 0.7752], ["O", 0.4869, 0.7312, 0.7031], ["O", 0.5266, 0.5025, 0.96], ["Ga", 0.1314, 0.1969, 0.8242], ["Ga", 0.4501, 0.0804, 0.8876], ["Ga", 0.3347, 0.7128, 0.8903], ["O", 0.6898, 0.1372, 0.7944], ["Ga", 0.9031, 0.5368, 0.7689], ["Ga", 0.0868, 0.4426, 0.6736], ["Ga", 0.4509, 0.084, 0.7144], ["Y", 0.1489, 0.0128, 0.6785], ["Ga", 0.3363, 0.7282, 0.7226], ["Ga", 0.2666, 0.8055, 0.835], ["Ga", 0.6224, 0.2372, 0.7771], ["N", 0.3042, 0.8687, 0.8977], ["O", 0.6343, 0.1918, 0.7049], ["Ga", 0.1132, 0.8181, 0.8884], ["N", 0.8831, 0.3711, 0.8503], ["O", 0.9719, 0.0084, 0.7557], ["Ga", 0.4315, 0.6115, 0.8411], ["O", 0.8141, 0.632, 0.6471], ["O", 0.3699, 0.737, 0.6484], ["Ga", 0.7057, 0.1639, 0.6694], ["Ga", 0.9992, 0.1609, 0.7323], ["Ga", 0.9874, 0.8664, 0.8331], ["Ga", 0.791, 0.187, 0.8706], ["O", 0.4531, 0.1246, 0.7575], ["O", 0.3072, 0.2218, 0.963], ["O", 0.6231, 0.8963, 0.8162], ["Ga", 0.332, 0.95, 0.7758], ["O", 0.5895, 0.7147, 0.8625], ["O", 0.8688, 0.682, 0.7541], ["Ga", 0.1723, 0.0963, 0.9336], ["O", 0.0603, 0.9334, 0.9082], ["O", 0.1832, 0.6175, 0.6959], ["Ga", 0.8491, 0.8462, 0.9417], ["O", 0.5823, 0.0903, 0.9138], ["O", 0.3153, 0.6292, 0.9608], ["O", 0.391, 0.4164, 0.7038], ["Ga", 0.2461, 0.7657, 0.6701], ["Ga", 0.0153, 0.3612, 0.8247], ["Y", 0.7966, 0.0144, 0.78], ["O", 0.2811, 0.212, 0.8033], ["Ga", 0.9708, 0.4667, 0.8878], ["Ga", 0.0225, 0.8781, 0.7496], ["O", 0.1708, 0.8531, 0.6501], ["Ga", 0.8516, 0.6671, 0.7131], ["O", 0.9161, 0.3196, 0.6909], ["O", 0.1014, 0.7983, 0.8469], ["O", 0.6018, 0.1005, 0.8595], ["O", 0.0349, 0.1217, 0.6964], ["O", 0.1223, 0.5009, 0.8], ["Ga", 0.7903, 0.6454, 0.8846], ["O", 0.8509, 0.1779, 0.7444], ["O", 0.8321, 0.0449, 0.8625], ["O", 0.5949, 0.3462, 0.9097], ["O", 0.0149, 0.0021, 0.9604], ["O", 0.407, 0.4222, 0.9105], ["Ga", 0.7271, 0.8625, 0.8446], ["Ga", 0.8405, 0.4862, 0.6632], ["Ga", 0.5548, 0.8581, 0.6702], ["O", 0.9755, 0.982, 0.6477], ["Ga", 0.6664, 0.65, 0.6607], ["O", 0.7027, 0.3205, 0.648], ["O", 0.4647, 0.9468, 0.962], ["O", 0.7958, 0.1376, 0.9602], ["O", 0.4702, 0.6045, 0.8031], ["O", 0.8513, 0.1712, 0.6446], ["O", 0.0115, 0.5257, 0.6474], ["O", 0.648, 0.7906, 0.7624], ["O", 0.6876, 0.8204, 0.9624], ["O", 0.0167, 0.8369, 0.7102], ["Ga", 0.832, 0.3234, 0.7251], ["O", 0.7216, 0.0038, 0.687], ["N", 0.9669, 0.6337, 0.9011], ["Ga", 0.5696, 0.0246, 0.8229], ["O", 0.1575, 0.3092, 0.7489], ["O", 0.0087, 0.4889, 0.7465], ["N", 0.3795, 0.9825, 0.8167], ["O", 0.397, 0.8375, 0.7613], ["O", 0.8377, 0.5059, 0.7018], ["Ga", 0.2321, 0.3704, 0.8852], ["Y", 0.3479, 0.2937, 0.7449], ["Ga", 0.9438, 0.1924, 0.9331], ["O", 0.8385, 0.5542, 0.8041], ["Ga", 0.7525, 0.4257, 0.834], ["O", 0.6922, 0.6642, 0.6999], ["O", 0.3767, 0.4333, 0.8572], ["O", 0.1106, 0.3126, 0.8531], ["Ga", 0.5185, 0.5923, 0.7196], ["N", 0.1847, 0.3785, 0.6519], ["O", 0.7204, 0.6949, 0.9162], ["Ga", 0.1595, 0.4977, 0.9443], ["O", 0.3565, 0.892, 0.7023], ["O", 0.3436, 0.1001, 0.9228], ["O", 0.112, 0.1976, 0.907], ["Y", 0.6789, 0.6306, 0.7865], ["O", 0.1609, 0.8222, 0.9583], ["O", 0.3137, 0.1941, 0.6509], ["Ga", 0.8926, 0.0634, 0.6692], ["O", 0.1013, 0.3185, 0.9578], ["Ga", 0.5099, 0.3928, 0.8761], ["Ga", 0.3364, 0.3666, 0.666], ["Ga", 0.6996, 0.2704, 0.9274], ["O", 0.9823, 0.1947, 0.8055], ["O", 0.5793, 0.3004, 0.8113], ["O", 0.5375, 0.4989, 0.7519], ["Ga", 0.9943, 0.6644, 0.9424], ["O", 0.4091, 0.1958, 0.8646], ["O", 0.1722, 0.5092, 0.9029], ["O", 0.4753, 0.7309, 0.9146], ["O", 0.0074, 0.517, 0.9589], ["O", 0.3286, 0.5914, 0.749], ["Ga", 0.5303, 0.6059, 0.9272], ["O", 0.6567, 0.7999, 0.6462], ["O", 0.8743, 0.8238, 0.867], ["Y", 0.6268, 0.9388, 0.9334], ["O", 0.5459, 0.0117, 0.65], ["N", 0.8673, 0.2892, 0.9084], ["O", 0.624, 0.2979, 0.9614], ["Ga", 0.3275, 0.9327, 0.9378], ["O", 0.7425, 0.3752, 0.754], ["O", 0.8383, 0.8443, 0.8114], ["O", 0.0876, 0.0469, 0.8485], ["O", 0.5065, 0.498, 0.6471], ["O", 0.3088, 0.1248, 0.7131], ["O", 0.8528, 0.9994, 0.9181], ["Ga", 0.1472, 0.461, 0.7628], ["Ga", 0.9719, 0.0193, 0.8837], ["Ga", 0.4685, 0.7245, 0.7755], ["O", 0.8692, 0.6991, 0.9612], ["Ga", 0.4766, 0.3255, 0.9413], ["Ga", 0.3952, 0.1701, 0.8246], ["N", 0.307, 0.6788, 0.8508]]}, "definitions": "The barrier for holes is the channel's valence edge less the insulator's, and that for electrons is the insulator's conduction edge less the channel's. By our own rule, the glass's valence edge passes over one filled level for every 20 anions, which in oxides usually puts it 0.2 to 0.7 eV under the highest, and with nitrogen can put it further. Its conduction edge passes over up to as many empty levels that are spread over fewer than ten atoms.", "run_times": ["r²SCAN and HSE06 on the channel's crystal (4 atoms): 11 s on 16 vCPUs (Intel Xeon).", "melt, quench and vibrations of the glass with PET-MAD, 6 runs (119 atoms): 2,063 to 3,114 s each on 4 vCPUs (AMD EPYC).", "r²SCAN relaxation of the glass in the DFT code, 6 runs (119 atoms): 244 to 648 s each on 16 vCPUs (Intel Xeon).", "levels of the glass in the DFT code, once with HSE06 and twice with dielectric-dependent PBE0, 6 runs (119 atoms): 579 to 1,473 s each on 16 vCPUs (Intel Xeon).", "melt and quench of the insulator on the channel with PET-MAD, 10 runs (303 atoms): 1,064 to 2,178 s each on 16 vCPUs (AMD EPYC).", "r²SCAN relaxation of the stack in the DFT code, 10 runs (393 atoms): 365 to 1,041 s each on 16 vCPUs (Intel Xeon)."]}